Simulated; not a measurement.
{"formula": "MgSn3", "space_group": "P6_3/mmc", "property": "Bader charges", "method": {"name": "r²SCAN, with Bader's analysis of the density", "program": "our DFT code", "known_error": "In our tests on over 100 crystals, our DFT code's and VASP's mean charges of an element differed by 0.01 e in the median, and by about 0.3 e at most, in perchlorates, where our DFT code's match a calculation with all the electrons."}, "notes": ["A Bader charge is not an oxidation state: in a salt it's usually smaller, and in an alloy it also counts how the atoms share the space.", "Our own script averages the atoms' charges, and gives any maximum of the density on a bond between two like atoms of a non-metal or metalloid to those atoms.", "Electrons between the atoms, as in an electride, count as an atom's unless the density has a maximum there.", "The values leave out spin–orbit coupling.", "The remaining notes are on the crystal's structure and ground state.", "r²SCAN puts grey tin, the reference for Sn, about 0.1 eV per atom too far below white tin, the metal (against the real difference in Mehl et al., arXiv:2010.07168). So a metal's formation energy can be about 0.1 eV too high for each Sn atom, as our fit to measured intermetallics also finds, with a wide scatter. That changes its energy above the hull only where elemental Sn is a competing phase."], "caution": "The crystal's structure or ground state is in some doubt; see the notes after the results.", "structure": {"cell": {"a": 6.523, "c": 5.536}, "sites": [["Mg", "2c", "1/3", "2/3", 0.25], ["Sn", "6h", 0.832, 0.664, 0.25]], "relaxed_in": "r²SCAN", "starting_structure": "a calculated one from the Materials Project"}, "values": {"mean_charges_e": {"Mg": 1.43, "Sn": -0.48}, "mean_basin_volumes_Å3": {"Mg": 8.7, "Sn": 31.1}}, "ground_state": {"method": "r²SCAN", "program": "our DFT code", "energy_above_hull_meV_per_atom": 199, "magnetic_order": "none"}, "notes_on_the_results": {"notes": ["The remaining notes are on the crystal's structure and ground state.", "Another structure of this formula, one from the Materials Project in space group Pm-3m, lies 12 meV per atom below the crystal."]}, "run_times": {"this_property": ["Our DFT code, r²SCAN single point with Bader charges (8 atoms, 576 k-points): 20 s on 4 vCPUs (Intel Xeon)."]}}